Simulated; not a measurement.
{"material": "amorphous Hf₅₄La₄₆ oxynitride with 15% N", "family": "amorphous high-κ oxides", "design": {"base": "Hf", "second": "La", "second_percent": 46, "third": null, "third_percent": 0, "fourth": null, "fourth_percent": 0, "nitrogen": 15}, "nominal_atomic_percent": {"Hf": 20.4, "La": 17.38, "N": 9.33, "O": 52.88}, "method": "One cell of this glass, which learned potentials quenched from the melt and DFT then relaxed. One cell's values scatter about the glass's. Springs kept the hot anions from pairing. So fast a quench leaves more disorder than a real glass has, and the composition may really crystallise or unmix. VASP then calculated the cells in r²SCAN+rVV10 at one k-point, without spin. A cell counts as relaxed if no force is over 0.15 eV/Å. A learned potential proposes how the ions follow a strain or a field, and directions in which it slides are pinned. That can leave one cell's modulus a fifth too high. The moduli are Voigt's averages, an upper bound. Neighbours are counted within 1.32 times the cation's usual distance to its three nearest anions, and their means are over the cations. The mean bond length averages each kind of bond's median. The formation energy is from the elements' crystals and molecules, whose runs had their own cutoff and k-meshes, with no correction. The electrons' responses are plain r²SCAN's. The spectrum is of independent electrons on a finer mesh, with the empty bands raised by HSE06's shift. Tauc's line is fitted where α is 30,000 to 200,000 per cm, and no gap is given where it ends well below the cells' lowest transitions. The index is at 633 nm, from ε∞ in a finite field, with that spectrum's dispersion.", "check_against_measurements": {"summary": "Against measurements on dense films and bulk glasses of oxides and oxynitrides, this method's mean error, and its root-mean-square error in a change, were: density 1% low and 5% (45 cases); Young's modulus 18% low and 21% (29 cases); index 1% high and 3% (34 cases); dielectric constant κ 3% low and 37% (76 cases); Tauc gap 13% low and 23% (31 cases, and 1 with no value). Over amorphous materials of all sorts, they were 1% high and 2% for 50 bond lengths, and 1% high and 13% for 53 coordination numbers. No formation energy or thermal conductivity was compared.", "properties": {"density": {"bar": "met", "least_change_taken_as_resolved": "12%"}, "Young's modulus": {"bar": "missed, with an error in a change of 21% (23% among films), against a bar of 11% and 64% for predicting no change", "least_change_taken_as_resolved": "26%"}, "refractive index": {"bar": "missed, with an error in a change of 4.1% among films, against a bar of 3.5% and 19% for predicting no change", "least_change_taken_as_resolved": "7%"}, "dielectric constant κ": {"bar": "missed, with an error in a change of 37% (45% among films), against a bar of 15% and 90% for predicting no change", "least_change_taken_as_resolved": "57%"}, "Tauc gap": {"bar": "missed, with an error in a change of 23%, against a bar of 9% and 39% for predicting no change", "least_change_taken_as_resolved": "26%"}, "mean bond length": {"bar": "missed, with an error in a change of 2.7% among films, against a bar of 2% and 22% for predicting no change", "least_change_taken_as_resolved": "4%"}, "mean coordination number": {"bar": "missed, with an error in a change of 13% (15% among films), against a bar of 10% and 69% for predicting no change", "least_change_taken_as_resolved": "17%"}}}, "known_limit": "In the comparison with measurements, five of nine films with much La or Zr had a calculated κ of 1.6 to 1.8 times the measured one, though two of LaLuO₃ had a third too little. So a rise in κ that comes from adding either may not be real.", "atoms_in_the_cell": {"Hf": 21, "La": 18, "N": 10, "O": 54}, "density_g_per_cm3": 7.835, "youngs_modulus_gpa": 99.494, "mean_coordination": 6.256, "mean_bond_length_angstrom": 2.312, "formation_energy_ev_per_atom": -3.389, "static_dielectric_constant": 22.895, "refractive_index": 2.169, "tauc_gap_ev": 3.998, "bulk_modulus_gpa": 95.721, "shear_modulus_gpa": 37.495, "electronic_dielectric_constant": 4.512, "hse06_gap_between_levels_at_gamma_ev": 3.747, "failures": [], "structure_from_the_learned_potential": {"cubic_cell_side_angstrom": 11.508, "positions_angstrom": {"Hf": [[10.718, 11.332, 0.13], [8.549, 5.2, 11.288], [5.165, 8.398, 2.764], [3.578, 0.294, 6.47], [0.308, 3.057, 5.237], [2.999, 5.152, 10.565], [11.365, 0.965, 7.471], [5.642, 3.447, 10.259], [0.826, 9.408, 7.904], [8.521, 2.266, 9.025], [7.482, 7.102, 8.835], [8.966, 10.519, 8.917], [1.497, 6.686, 6.512], [0.061, 8.285, 2.323], [3.661, 2.756, 1.004], [8.332, 10.921, 3.089], [2.669, 9.051, 4.649], [3.349, 2.714, 4.107], [8.301, 1.82, 1.052], [8.201, 7.386, 3.194], [5.616, 6.381, 0.011]], "La": [[5.737, 0.197, 9.188], [2.57, 0.61, 9.782], [5.937, 4.758, 7.091], [2.437, 3.701, 7.749], [7.968, 8.998, 0.191], [0.027, 3.148, 10.765], [2.787, 9.154, 0.341], [10.481, 4.423, 2.488], [2.51, 5.929, 2.779], [8.311, 1.811, 5.521], [10.194, 9.745, 5.504], [6.344, 4.542, 3.155], [0.825, 0.243, 3.291], [4.069, 8.32, 8.572], [9.655, 5.786, 5.914], [5.128, 0.298, 2.919], [11.378, 7.051, 10.279], [6.563, 9.231, 6.039]], "N": [[6.805, 5.273, 10.165], [4.401, 1.762, 10.99], [4.693, 4.478, 0.352], [8.056, 10.878, 5.108], [11.294, 1.086, 5.453], [4.89, 10.455, 7.226], [10.652, 10.606, 7.706], [7.485, 1.265, 2.84], [11.368, 7.701, 7.201], [4.156, 4.297, 9.149]], "O": [[0.94, 2.227, 8.721], [10.549, 5.315, 0.351], [2.869, 1.402, 2.493], [9.982, 3.611, 4.731], [7.364, 10.473, 10.16], [1.091, 7.464, 0.786], [0.88, 0.882, 11.27], [1.235, 3.389, 3.519], [5.878, 7.225, 7.526], [8.208, 8.838, 7.99], [1.43, 8.872, 9.676], [3.977, 4.568, 4.199], [8.093, 5.673, 7.505], [3.697, 7.022, 10.772], [6.692, 2.947, 8.393], [2.851, 6.252, 7.798], [8.215, 3.87, 1.352], [0.158, 6.411, 3.163], [4.971, 2.691, 2.593], [3.899, 10.204, 10.047], [2.042, 3.922, 0.518], [9.36, 3.806, 10.034], [9.804, 2.397, 7.442], [2.376, 8.753, 6.703], [4.69, 6.683, 1.87], [4.72, 9.448, 4.409], [10.253, 10.77, 3.327], [0.595, 4.816, 6.311], [8.694, 5.534, 3.544], [10.083, 9.725, 10.544], [9.858, 0.874, 9.931], [4.857, 9.874, 1.44], [7.287, 2.013, 10.796], [0.694, 9.211, 4.065], [2.483, 6.97, 4.813], [2.284, 2.421, 5.797], [8.922, 7.86, 4.985], [3.842, 1.575, 7.987], [6.933, 3.781, 5.282], [1.159, 5.059, 9.712], [7.17, 9.261, 2.615], [6.35, 7.11, 3.958], [1.737, 11.328, 7.563], [7.897, 0.51, 8.019], [10.322, 1.93, 1.164], [7.357, 6.608, 1.163], [2.532, 11.065, 4.758], [0.509, 10.143, 1.294], [8.828, 11.248, 0.979], [9.646, 8.198, 1.934], [8.996, 7.013, 10.285], [2.942, 8.425, 2.699], [6.213, 7.924, 10.272], [4.601, 1.352, 4.975]]}}, "structure_relaxed_by_dft": {"cubic_cell_side_angstrom": 11.541, "positions_angstrom": {"Hf": [[10.753, 11.37, 0.126], [8.589, 5.215, 11.301], [5.16, 8.44, 2.789], [3.591, 0.275, 6.496], [0.302, 3.078, 5.255], [3.028, 5.175, 10.581], [11.419, 0.97, 7.464], [5.687, 3.457, 10.273], [0.817, 9.423, 7.941], [8.56, 2.253, 9.053], [7.515, 7.137, 8.863], [9.006, 10.558, 8.949], [1.51, 6.707, 6.567], [0.046, 8.327, 2.347], [3.688, 2.764, 0.981], [8.354, 10.947, 3.076], [2.657, 9.057, 4.677], [3.334, 2.7, 4.098], [8.339, 1.828, 1.047], [8.205, 7.398, 3.184], [5.647, 6.414, 0.009]], "La": [[5.766, 0.178, 9.251], [2.589, 0.624, 9.791], [5.976, 4.79, 7.126], [2.453, 3.704, 7.775], [8.035, 9.005, 0.184], [0.037, 3.151, 10.788], [2.773, 9.2, 0.356], [10.495, 4.435, 2.501], [2.511, 5.978, 2.777], [8.309, 1.827, 5.535], [10.184, 9.798, 5.523], [6.351, 4.549, 3.145], [0.826, 0.243, 3.315], [4.083, 8.358, 8.62], [9.695, 5.824, 5.925], [5.152, 0.305, 2.954], [11.43, 7.062, 10.332], [6.577, 9.237, 6.05]], "N": [[6.842, 5.309, 10.178], [4.428, 1.763, 11.005], [4.722, 4.493, 0.327], [8.045, 10.915, 5.094], [11.292, 1.087, 5.445], [4.91, 10.471, 7.266], [10.691, 10.654, 7.712], [7.546, 1.286, 2.848], [11.396, 7.708, 7.27], [4.18, 4.302, 9.166]], "O": [[0.942, 2.238, 8.739], [10.58, 5.318, 0.351], [2.893, 1.398, 2.494], [10.009, 3.647, 4.766], [7.413, 10.499, 10.202], [1.092, 7.494, 0.816], [0.896, 0.863, 11.276], [1.186, 3.333, 3.512], [5.902, 7.262, 7.563], [8.24, 8.88, 8.019], [1.43, 8.907, 9.72], [3.937, 4.567, 4.136], [8.128, 5.723, 7.513], [3.712, 7.052, 10.802], [6.74, 2.975, 8.419], [2.848, 6.277, 7.876], [8.236, 3.879, 1.33], [0.15, 6.433, 3.17], [4.98, 2.696, 2.595], [3.907, 10.229, 10.101], [2.068, 3.924, 0.5], [9.393, 3.798, 10.066], [9.833, 2.383, 7.466], [2.356, 8.773, 6.732], [4.721, 6.722, 1.862], [4.713, 9.46, 4.452], [10.274, 10.784, 3.334], [0.615, 4.84, 6.328], [8.713, 5.552, 3.541], [10.134, 9.753, 10.565], [9.884, 0.863, 9.97], [4.812, 9.957, 1.507], [7.307, 1.999, 10.818], [0.684, 9.226, 4.094], [2.48, 6.978, 4.845], [2.263, 2.427, 5.806], [8.957, 7.894, 4.964], [3.862, 1.574, 7.988], [6.908, 3.795, 5.281], [1.177, 5.068, 9.749], [7.172, 9.291, 2.586], [6.36, 7.161, 3.967], [1.75, 11.348, 7.583], [7.913, 0.503, 8.058], [10.366, 1.925, 1.158], [7.398, 6.613, 1.161], [2.536, 11.079, 4.777], [0.506, 10.172, 1.313], [8.862, 11.274, 0.979], [9.665, 8.234, 1.952], [9.039, 7.041, 10.314], [2.95, 8.434, 2.733], [6.25, 7.959, 10.311], [4.586, 1.353, 4.994]]}}, "run_times": ["melt and quench on the learned potential PET-MAD-S 1.6 (with VASP's single points, to correct its pressure), 6 runs (98 to 103 atoms): 5,652 to 10,372 s each on 4 vCPUs (AMD EPYC, Intel Xeon).", "r²SCAN+rVV10 relaxation in VASP, 6 runs (98 to 103 atoms): 624 to 3,049 s each on 16 vCPUs (AMD EPYC, Intel Xeon).", "r²SCAN response to a field in VASP, 4 runs (98 to 103 atoms): 2,715 to 4,446 s each on 16 vCPUs (AMD EPYC).", "r²SCAN+rVV10 force constants in VASP, 4 runs (98 to 103 atoms): 1,060 to 1,921 s each on 16 vCPUs (AMD EPYC, Intel Xeon).", "r²SCAN+rVV10 elastic constants in VASP, 6 runs (98 to 103 atoms): 1,641 to 5,587 s each on 16 vCPUs (AMD EPYC, Intel Xeon).", "HSE06 levels in VASP, 4 runs (98 to 103 atoms): 394 to 1,115 s each on 16 vCPUs (AMD EPYC).", "r²SCAN optical spectrum in VASP, 4 runs (98 to 103 atoms): 1,071 to 1,511 s each on 16 vCPUs (AMD EPYC).", "a step, with no result: 8,398 s on 16 vCPUs (AMD EPYC)."]}